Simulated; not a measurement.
{"formula": "La2Rh4Sn3Ge", "space_group": "P-4m2", "property": "Bader charges", "method": {"name": "r²SCAN, with Bader's analysis of the density", "program": "our DFT code", "known_error": "In our tests on over 100 crystals, our DFT code's and VASP's mean charges of an element differed by 0.01 e in the median, and by about 0.3 e at most, in perchlorates, where our DFT code's match a calculation with all the electrons."}, "notes": ["Sites are numbered by element in the order of the structure's list, and are given only where an element's atoms differ by 0.05 e or more.", "A Bader charge is not an oxidation state: in a salt it's usually smaller, and in an alloy it also counts how the atoms share the space.", "Our own script averages the atoms' charges, and gives any maximum of the density on a bond between two like atoms of a non-metal or metalloid to those atoms.", "Electrons between the atoms, as in an electride, count as an atom's unless the density has a maximum there.", "The values leave out spin–orbit coupling."], "values": {"mean_charges_e": {"La": 1.6, "Rh": -0.95, "Sn": 0.23, "Ge": -0.1}, "charges_of_unlike_sites_e": {"Rh1": -0.8, "Rh2": -0.8, "Rh3": -1.1, "Sn1": 0.3, "Sn2": 0.19}, "mean_basin_volumes_Å3": {"La": 22.2, "Rh": 21.9, "Sn": 20.4, "Ge": 18.2}}, "structure": {"cell": {"a": 4.475, "c": 10.549}, "sites": [["La", "2g", 0, 0.5, 0.2582], ["Rh", "1a", 0, 0, 0], ["Rh", "1b", 0.5, 0.5, 0], ["Rh", "2g", 0, 0.5, 0.6223], ["Sn", "1c", 0.5, 0.5, 0.5], ["Sn", "2g", 0, 0.5, 0.8693], ["Ge", "1d", 0, 0, 0.5]], "relaxed_in": "r²SCAN", "starting_structure": "a calculated one from the Alexandria database"}, "ground_state": {"method": "r²SCAN", "program": "our DFT code", "energy_above_hull_meV_per_atom": 42, "magnetic_order": "none"}, "run_times": {"this_property": ["Our DFT code, r²SCAN single point with Bader charges (10 atoms, 432 k-points): 48 s on 4 vCPUs (AMD EPYC)."]}}